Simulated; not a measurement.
{"film": "amorphous SnO₂", "gas": "Ar", "method": "Plane-wave PAW DFT in VASP 6.6.1, at Γ, in fixed periodic cells with one neutral molecule or atom of the gas. The learned potential PET-MAD-S 1.6, with D3, proposed the sites and paths, and chose the optimiser's steps. Any structure here was then relaxed on r²SCAN+rVV10's own forces, with a cutoff of 400 eV and VASP's standard PAW datasets for most non-metals. Those settings also gave the vibrations, and leave multiple bonds such as N₂'s about 1% too long. Energies are single points at those structures, with more accurate datasets and a cutoff of 600 eV, in r²SCAN+rVV10, rev-vdW-DF2, PBE0-D3(BJ) and r²SCAN. The last lacks long-range dispersion, and any of them may prefer another site or path than the first's. Spin is assumed to be absent. Energies have no zero-point or thermal term, unless they say so.", "cells": "The film is modelled by 6 periodic cells, with no surface, which were chosen from 8 for a low energy and a wide gap. First the learned potential PET-MAD-S 1.6 quenched them from the melt at a median of about 60 K/ps, with springs to keep hot anions from pairing. r²SCAN, in an earlier build of our DFT code, then aged each by keeping whichever of over 100 local disturbances lowered it, and r²SCAN+rVV10 relaxed it to zero stress. This case tried 5 of them, with their atoms relaxed again in VASP.", "check_against_measurements": "This case has no verdict of its own. r²SCAN+rVV10's medians, with zero-point energy, were compared with measurements by marks that were set beforehand. Plain, melt-quenched amorphous SiO₂ passes, against silica glass. For He, Ne, H₂, O₂, Ar and N₂ the barriers to diffusion are off by 0.11 eV (14%) on average, and the permeabilities, at 200 to 1,000 °C, by a factor of 5. With Kr too, the permeabilities' activation energies are off by 0.16 eV (19%). Ar's barriers are too high, and O₂'s and N₂'s too low. SiO₂ of ordinary density that was built by bond switching is too open: its permeabilities are about 30 times too high, and their activation energies just miss their mark of 25%. A looser set of four barriers to diffusion, whose real films may differ from these cells, is off by 44%, and misses its mark of 35%. He's in amorphous ZrSiO₄ is within 1%, and water's is too low by under 10% in SiO₂ and by about a quarter in porous SiCOH, but H₂'s in hydrogenated carbon is six times too high. Against membranes that probably have pores or defects, with no mark, the activation energies of He and H₂ in SiC:H are six to eight times too high, and in the most methylated SiCOH, He's is about 20% too high and CO₂'s a third of the measured one. So a deposited film may pass a gas far more easily than these cells do.", "known_errors": "These are of the barrier to permeation in r²SCAN+rVV10, with percentages of the values' mean size. A case's cells scatter by 0.42 eV (37%) on average, as a standard deviation, so a median of five is itself rough. In cells of 22 films, nearly all of light elements, eight k-points or single points in a second code (our DFT code) each moved it by under 0.01 eV (under 1%) on average. Relaxing at the final settings moved it by 0.02 eV (1%), mostly through one cell that fell by a fifth. In the learned potential, eight copies of the cell with one molecule lowered it by 0.04 eV (3%) on average, and by up to 0.12 eV, in the 20 that converged. A harder search from another seed gave the same value, to 0.03 eV, in 24 of 28 cells, a lower one in two, a higher one in one, and no path in one. ", "film_alone": {"atoms_in_a_cell": {"O": 70, "Sn": 35}, "density_g_per_cm3": 6.69, "median_gap_at_Γ_eV": {"r²SCAN+rVV10": 1.2, "rev-vdW-DF2": 0.68, "PBE0-D3(BJ)": 2.98, "r²SCAN": 1.22}}, "definitions": "A cell's path is the lowest that was found on which the gas can go on without end, in any one direction, through the periodic film. A window is a narrow place between two voids, and a top is a maximum of the energy along a path. The barrier to permeation is the highest top's energy minus the free gas's, and is negative where the whole path lies below that. The barrier to diffusion is that top's energy minus the cell's lowest site's, for a gas that has come to equilibrium among the sites. The gas has to stay whole, with no new covalent bond, though it may bind to a metal's ion, and H₂O, NH₃, HF and H₂ to any cation. Nothing here includes pinholes, cracks, grain boundaries, pores wider than a cell or transport after a reaction, any of which can carry far more in a real film. The potential searched the windows, dropping any hop in which the gas reacts, and it alone shows that a path joins up. DFT converged those of its tops that could be the highest, and their rivals, and then relaxed to both sides of the highest. A ring is a loop of the film's bonds at that top. The gas is followed in straight lines from the top to the minima on both sides, and may cross the smallest ring well before or after the top, which counts only if that ring is still whole. A larger ring is also named if one was found around the gas at the top. A top's lowest vibration is taken for the one along the path, and is left out. The gas's vibrations are harmonic, with the film held. One whose force constant is negative or under 0.05 eV/Å² is listed as soft, and is raised to that wherever it's used. The film's strain energy is that of its atoms as they stand, with the gas taken away, minus the relaxed film's. Two of the film's atoms count as bonded up to 0.33 Å beyond their covalent radii's sum, but not a metal to a metal, Si or Ge, nor two cations that only share an edge. A bond is listed as broken or made only if their distance also changes by more than 0.5 Å.", "cells_with_a_value": 5, "doubts": ["Some of these results are doubtful; see the notes after them."], "median_barrier_to_permeation_eV": {"r²SCAN+rVV10": 4.96, "rev-vdW-DF2": 4.7, "PBE0-D3(BJ)": 5.11, "r²SCAN": 5.33}, "methods_with_dispersion_agree_on_that": {"on_the_sign": true, "spread_eV": 0.41, "as_a_percent_of_r²SCAN+rVV10's": 8}, "median_barrier_to_diffusion_eV": {"r²SCAN+rVV10": 3.22, "rev-vdW-DF2": 2.92, "PBE0-D3(BJ)": 3.33, "r²SCAN": 3.21}, "r²SCAN+rVV10's_medians_with_the_gas's_zero-point_energy_eV": {"permeation": 4.99, "diffusion": 3.21}, "rough_permeability": {"about": "By transition-state theory at each cell's highest top alone: (kT/h) × (q_top/q_gas) × exp(−E/kT) × L²/(3V) ÷ RT. E is the barrier to permeation with no zero-point energy, L the path's repeat and V the cell's volume. q_top is the partition function of the gas's vibrations there, less the lowest, and q_gas the free ideal gas's in a unit volume, both from the bottoms of their wells. Every method takes r²SCAN+rVV10's vibrations. For a dilute gas, the flux through a film is this times the difference in pressure, divided by the thickness. It leaves out other paths and tops, tunnelling, the film's own motion and any change in the film on heating. It's therefore uncertain by a power of ten at best, and by many where the barrier is high, the film is cold or the cells differ.", "median_log10_of_mol_per_m_s_Pa": {"25 °C": {"r²SCAN+rVV10": -98.4, "rev-vdW-DF2": -94.1, "PBE0-D3(BJ)": -101.2, "r²SCAN": -104.7}, "200 °C": {"r²SCAN+rVV10": -67.3, "rev-vdW-DF2": -64.6, "PBE0-D3(BJ)": -69.1, "r²SCAN": -71.2}, "400 °C": {"r²SCAN+rVV10": -51.5, "rev-vdW-DF2": -49.6, "PBE0-D3(BJ)": -52.9, "r²SCAN": -54.3}}, "r²SCAN+rVV10's_in_each_cell": {"25 °C": [-100.7, -105.4, -82.0, -98.4, -88.5], "200 °C": [-68.8, -71.8, -57.0, -67.3, -61.1], "400 °C": [-52.6, -54.7, -44.3, -51.5, -47.2]}}, "by_cell": {"cell 1": {"search": "The potential tried 71 windows and relaxed 132 hops among 63 sites, in 58,148 force calls. The path repeats after 10.6 Å. DFT was run at 2 of its 9 tops, and at 4 of rival paths.", "highest_top": {"energy_above_the_free_gas_eV": {"r²SCAN+rVV10": 5.08, "rev-vdW-DF2": 5.16, "PBE0-D3(BJ)": 5.11, "r²SCAN": 5.43}, "r²SCAN+rVV10": {"it_is": "a converged saddle", "zero-point_energy_above_the_free_gas's_eV": 0.04, "gas's_wavenumbers_per_cm": [230, 340], "nearest_contacts_Å": "Ar···O 2.43, Ar···Sn 2.56, Ar···O 2.59, Ar···O 2.65, Ar···O 2.67, Ar···O 2.72", "gas's_Bader_charge": -0.02, "from_its_centre_to_the_untouched_film's_nearest_atom_Å": 1.59, "film's_largest_move_Å": "O 1.22", "film's_strain_energy_eV": 3.17, "part_of_that_which_stays_once_the_film_is_relaxed_without_the_gas_eV": 0.7, "film's_bonds_changed": {"broken": {"Sn–O": 4}, "made": {"Sn–O": 6}}, "film's_atoms_within_4_Å_of_that_centre": "O -0.99 0.82 2.06; Sn 1.88 -0.65 -1.61; O 0.07 -0.42 -2.56; O 1.90 -0.80 1.67; O -1.69 1.97 -0.62; O 1.19 -2.35 -0.67; O 2.51 1.27 -0.14; Sn -1.90 -0.67 -2.12; Sn -1.00 2.68 1.20; O -3.09 -0.33 -0.30; O -1.66 -2.41 -1.09; Sn 0.44 -0.60 3.05; Sn -2.71 -0.34 1.71; O -1.24 -1.76 2.62; Sn 3.00 1.11 1.82; O 3.49 -1.26 -0.48; Sn 2.57 -2.63 0.77; O 1.73 1.03 3.42; Sn -0.09 -3.73 -1.39"}}, "barrier_to_diffusion_eV": {"r²SCAN+rVV10": 3.22, "rev-vdW-DF2": 2.92, "PBE0-D3(BJ)": 3.33, "r²SCAN": 3.25}, "the_step_across_that_top_in_r²SCAN+rVV10": {"gas's_move_Å": 5.6, "film's_largest_move_Å": 1.2, "smallest_ring_found_that_the_gas_passes_through": "Sn₅O₅", "top_above_the_minima_on_its_two_sides,_at_the_relaxations'_settings_eV": [2.26, 3.2]}}, "cell 2": {"search": "The potential tried 71 windows and relaxed 171 hops among 58 sites, in 72,784 force calls. The path repeats after 10.7 Å. DFT was run at 4 of its 9 tops, and at 1 of rival paths. It found a dip beside the highest, and so searched on beyond that.", "highest_top": {"energy_above_the_free_gas_eV": {"r²SCAN+rVV10": 5.36, "rev-vdW-DF2": 5.3, "PBE0-D3(BJ)": 5.42, "r²SCAN": 5.71}, "r²SCAN+rVV10": {"it_is": "the highest of a few structures that were relaxed across the path, as no saddle converged near the proposed one", "zero-point_energy_above_the_free_gas's_eV": 0.03, "gas's_wavenumbers_per_cm": [250, 300], "nearest_contacts_Å": "Ar···O 2.51, Ar···O 2.53, Ar···O 2.56, Ar···O 2.56, Ar···O 2.56, Ar···Sn 2.63", "gas's_Bader_charge": -0.03, "from_its_centre_to_the_untouched_film's_nearest_atom_Å": 1.53, "film's_largest_move_Å": "O 1.34", "film's_strain_energy_eV": 3.0, "film's_bonds_changed": {"broken": {"Sn–O": 2}}, "film's_atoms_within_4_Å_of_that_centre": "O 1.13 -2.24 -0.18; O 0.72 2.42 0.02; O 0.19 1.01 -2.34; O 0.21 0.22 2.54; O -2.13 -1.30 -0.58; Sn -1.45 -0.14 -2.20; Sn -0.44 2.07 1.72; O -2.25 0.59 1.49; Sn 2.60 -1.00 0.52; O -0.74 -2.53 1.71; O -0.15 -1.79 -2.61; Sn -1.46 -0.87 2.75; Sn -1.09 -3.06 -0.23; O 3.16 0.67 -0.71; O 2.74 0.16 2.14; O -2.50 1.67 -2.03; Sn 2.33 2.55 -1.16; Sn -3.74 -0.51 0.62; Sn 1.70 -2.91 -1.99; O 3.37 -1.74 -1.27"}}, "barrier_to_diffusion_eV": {"r²SCAN+rVV10": 3.22, "rev-vdW-DF2": 3.0, "PBE0-D3(BJ)": 3.22, "r²SCAN": 3.21}}, "cell 3": {"search": "The potential tried 71 windows and relaxed 19 hops among 32 sites, in 12,696 force calls. The path repeats after 11.1 Å. DFT was run at 1 of its 3 tops, and at 0 of rival paths.", "highest_top": {"energy_above_the_free_gas_eV": {"r²SCAN+rVV10": 3.97, "rev-vdW-DF2": 4.04, "PBE0-D3(BJ)": 4.0, "r²SCAN": 4.31}, "r²SCAN+rVV10": {"it_is": "a converged saddle", "zero-point_energy_above_the_free_gas's_eV": 0.03, "gas's_wavenumbers_per_cm": [240, 320], "nearest_contacts_Å": "Ar···O 2.46, Ar···O 2.48, Ar···O 2.63, Ar···O 2.74, Ar···Sn 2.77, Ar···O 2.79", "gas's_Bader_charge": -0.05, "from_its_centre_to_the_untouched_film's_nearest_atom_Å": 1.46, "film's_largest_move_Å": "O 1.02", "film's_strain_energy_eV": 2.03, "film's_bonds_changed": {"broken": {"Sn–O": 1}}, "film's_atoms_within_4_Å_of_that_centre": "O 0.53 1.45 -1.92; O -1.97 -0.20 1.49; O 0.35 -2.61 0.05; O 2.72 -0.20 0.28; Sn -0.95 -1.98 1.70; O -0.13 2.56 1.09; O 1.82 -0.83 -2.06; Sn 2.43 1.15 -1.33; Sn -1.73 1.64 1.94; O -1.35 -1.65 -2.37; O 0.62 -1.34 2.84; Sn 0.22 -0.62 -3.17; Sn 2.37 -2.16 -0.55; Sn -0.08 3.15 -0.92; O -2.23 -2.62 0.19; Sn 2.58 -0.67 2.34; Sn -1.06 -3.35 -1.24; O 2.03 3.14 -0.51; O 2.34 1.22 2.70; O -0.47 1.61 3.49; O -1.40 0.63 -3.58"}}, "barrier_to_diffusion_eV": {"r²SCAN+rVV10": 2.95, "rev-vdW-DF2": 2.86, "PBE0-D3(BJ)": 2.86, "r²SCAN": 2.95}, "the_step_across_that_top_in_r²SCAN+rVV10": {"gas's_move_Å": 3.1, "film's_largest_move_Å": 1.2, "smallest_ring_found_that_the_gas_passes_through": "Sn₅O₅", "top_above_the_minima_on_its_two_sides,_at_the_relaxations'_settings_eV": [1.77, 0.52]}}, "cell 4": {"search": "The potential tried 72 windows and relaxed 193 hops among 71 sites, in 70,824 force calls. The path repeats after 11.4 Å. DFT was run at 3 of its 10 tops, and at 0 of rival paths.", "highest_top": {"energy_above_the_free_gas_eV": {"r²SCAN+rVV10": 4.96, "rev-vdW-DF2": 4.7, "PBE0-D3(BJ)": 5.2, "r²SCAN": 5.33}, "r²SCAN+rVV10": {"it_is": "a converged saddle", "zero-point_energy_above_the_free_gas's_eV": 0.03, "gas's_wavenumbers_per_cm": [190, 290], "nearest_contacts_Å": "Ar···O 2.54, Ar···O 2.62, Ar···O 2.67, Ar···O 2.70, Ar···Sn 2.78, Ar···O 2.80", "gas's_Bader_charge": -0.03, "from_its_centre_to_the_untouched_film's_nearest_atom_Å": 1.1, "film's_largest_move_Å": "O 1.92", "film's_strain_energy_eV": 3.59, "film's_bonds_changed": {"broken": {"Sn–O": 4}, "made": {"Sn–O": 6}}, "film's_atoms_within_4_Å_of_that_centre": "O 0.07 -1.19 2.25; O -0.76 0.20 -2.50; O -2.18 0.90 1.27; O 0.39 2.67 -0.01; Sn 0.18 -2.63 0.87; O 2.58 0.91 0.60; O 1.73 0.36 -2.19; Sn 0.05 1.97 -2.03; Sn 0.74 -1.35 -2.57; O 2.13 -2.13 0.67; O -0.02 -2.91 -1.09; Sn 1.61 2.17 1.79; Sn -1.96 -0.81 2.49; O -1.90 -2.48 1.29; O -1.86 2.48 -1.52; O -0.31 1.93 2.99; Sn -3.26 1.58 -0.34; Sn 3.20 -0.62 1.72; O -3.48 -0.14 -1.24; O 2.06 0.59 3.06; O -1.01 -2.01 -3.17"}}, "barrier_to_diffusion_eV": {"r²SCAN+rVV10": 3.1, "rev-vdW-DF2": 2.54, "PBE0-D3(BJ)": 3.49, "r²SCAN": 3.15}, "the_step_across_that_top_in_r²SCAN+rVV10": {"gas's_move_Å": 3.3, "film's_largest_move_Å": 2.3, "smallest_ring_found_that_the_gas_passes_through": "Sn₅O₅", "top_above_the_minima_on_its_two_sides,_at_the_relaxations'_settings_eV": [2.53, 0.91]}}, "cell 5": {"search": "The potential tried 74 windows and relaxed 50 hops among 38 sites, in 32,661 force calls. The path repeats after 11.0 Å. DFT was run at 3 of its 9 tops, and at 8 of rival paths.", "highest_top": {"energy_above_the_free_gas_eV": {"r²SCAN+rVV10": 4.37, "rev-vdW-DF2": 4.52, "PBE0-D3(BJ)": 4.41, "r²SCAN": 4.7}, "r²SCAN+rVV10": {"it_is": "a converged saddle", "zero-point_energy_above_the_free_gas's_eV": 0.03, "gas's_wavenumbers_per_cm": [170, 320], "nearest_contacts_Å": "Ar···O 2.40, Ar···O 2.62, Ar···Sn 2.64, Ar···O 2.69, Ar···O 2.88, Ar···O 3.03", "gas's_Bader_charge": -0.01, "from_its_centre_to_the_untouched_film's_nearest_atom_Å": 1.63, "film's_largest_move_Å": "Sn 1.95", "film's_strain_energy_eV": 3.23, "part_of_that_which_stays_once_the_film_is_relaxed_without_the_gas_eV": 1.06, "film's_bonds_changed": {"broken": {"Sn–O": 4}, "made": {"Sn–O": 4}}, "film's_atoms_within_4_Å_of_that_centre": "O -1.33 -0.16 1.99; O 1.43 2.00 -0.92; Sn 1.52 0.38 -2.13; O 0.79 -1.79 -1.85; O -1.40 -0.43 -2.48; O 2.81 -0.70 -0.89; O -3.07 -0.13 -0.07; O 1.12 1.99 2.31; Sn -0.09 0.73 3.27; Sn -1.11 -2.42 -2.13; Sn 2.21 -2.60 -0.55; O -1.98 -2.86 -0.15; Sn -2.92 1.11 1.57; Sn -2.56 -1.82 1.57; O 1.17 -0.86 3.26; O 0.63 -3.51 0.44; O 0.32 1.32 -3.49; Sn 1.98 3.24 0.53; O 2.59 -2.42 1.60; O -2.64 2.81 0.63; Sn 0.87 -2.86 2.57"}}, "barrier_to_diffusion_eV": {"r²SCAN+rVV10": 4.29, "rev-vdW-DF2": 4.28, "PBE0-D3(BJ)": 4.29, "r²SCAN": 4.31}, "the_step_across_that_top_in_r²SCAN+rVV10": {"gas's_move_Å": 5.7, "film's_largest_move_Å": 1.2, "smallest_ring_found_that_the_gas_passes_through": "Sn₅O₅", "top_above_the_minima_on_its_two_sides,_at_the_relaxations'_settings_eV": [3.29, 0.9]}}}, "notes_on_the_results": {"doubts": ["The search in cell 1 stopped at its limit, so a lower path is more likely to have been missed there.", "The relaxations from the two sides of cell 2's highest top ended in about the same place, so DFT hasn't shown what it joins.", "The search in cell 2 stopped at its limit, so a lower path is more likely to have been missed there.", "The search in cell 4 stopped at its limit, so a lower path is more likely to have been missed there."]}, "run_times": ["r²SCAN+rVV10 relaxation and vibrations of the free gas, in VASP (1 atoms): 98 s on 16 vCPUs (Intel Xeon).", "single points in r²SCAN+rVV10, then rev-vdW-DF2, then r²SCAN, then PBE0-D3(BJ), in VASP, 16 runs (1 to 106 atoms): 177 to 10,573 s each on 16 vCPUs (AMD EPYC, Intel Xeon).", "r²SCAN+rVV10 relaxation of the film alone, in VASP, 14 runs (105 atoms): 371 to 2,936 s each on 16 vCPUs (AMD EPYC, Intel Xeon).", "the search for sites and paths with the learned potential PET-MAD-S 1.6, 5 runs (106 atoms): 2,177 to 10,602 s each on 16 vCPUs (AMD EPYC, Intel Xeon).", "r²SCAN+rVV10 relaxation of the gas at a site, in VASP, 11 runs (106 atoms): 362 to 1,234 s each on 16 vCPUs (AMD EPYC, Intel Xeon).", "r²SCAN+rVV10 search for the saddle at a top, in VASP, 27 runs (106 atoms): 771 to 4,813 s each on 16 vCPUs (AMD EPYC, Intel Xeon).", "r²SCAN+rVV10 relaxations from both sides of the highest top, in VASP, 6 runs (106 atoms): 1,239 to 8,807 s each on 16 vCPUs (AMD EPYC, Intel Xeon).", "single points in r²SCAN+rVV10, in VASP, 10 runs (105 atoms): 590 to 1,379 s each on 16 vCPUs (AMD EPYC, Intel Xeon).", "r²SCAN+rVV10 vibrations of the gas in the held film, in VASP, 10 runs (106 atoms): 873 to 1,403 s each on 16 vCPUs (AMD EPYC, Intel Xeon)."]}